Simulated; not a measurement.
{"formula": "Nb6Mo5Si", "space_group": "Immm", "property": "plasma frequency and Fermi velocity", "method": {"name": "r²SCAN", "program": "The DFT code and BoltzTraP2 26.3.1", "known_error": "In our tests on 28 metals, its plasma frequencies missed the measured ones by 13% in the median and were mostly too high, most of all in the magnets Fe and FeSn, at 1.7 and 2.6 times the measured."}, "notes": ["BoltzTraP2 interpolated the bands from 1178 irreducible k-points. The sums over the Fermi surface are at 300 K, without spin–orbit coupling. The plasma frequency is Drude's, unscreened. All electrons are taken to have one mean free path λ, which isn't calculated. Correlations that make electrons heavier are left out."], "values": {"plasma_frequency_eV": 4.18, "rms_fermi_velocity_1e5_m_per_s": 4.4, "resistivity_times_mean_free_path_1e-16_ohm_m2": 13.4, "lowest_plasma_frequency_eV": 3.81, "highest_plasma_frequency_eV": 4.63, "resistivity_times_mean_free_path_along_best_axis_1e-16_ohm_m2": 10.8, "resistivity_times_mean_free_path_along_worst_axis_1e-16_ohm_m2": 15.5}, "structure": {"cell": {"a": 4.527, "b": 6.446, "c": 13.6}, "sites": [["Nb", "4g", 0, 0.2435, 0], ["Nb", "8l", 0, 0.2517, 0.3324], ["Mo", "2b", 0, 0.5, 0.5], ["Mo", "4i", 0, 0, 0.1686], ["Mo", "4j", 0.5, 0, 0.34], ["Si", "2c", 0.5, 0.5, 0]], "relaxed_in": "r²SCAN", "starting_structure": "a calculated one from the Alexandria database"}, "ground_state": {"method": "r²SCAN", "program": "dft", "energy_above_hull_meV_per_atom": 87, "magnetic_order": "none"}, "notes_on_the_results": {"notes": ["The plasma frequency is 4.63 eV along b, 4.04 along c and 3.81 along a, with a root mean square of 4.18. On their own k-mesh, these sums have 0.57 states per eV and atom at the Fermi level.", "The resistivity times λ is 10.8 × 10⁻¹⁶ Ω m² along b, 15.0 along c and 15.5 along a, with a harmonic mean of 13.4."]}, "run_times": {"this_property": ["r²SCAN single point with band energies, 7 runs (12 atoms, 240 k-points): from 10 s (bands at 77 k-points) to 21 s (bands at 1,178 k-points) on 16 vCPUs, summing to 1.9 min.", "BoltzTraP2, band interpolation and Boltzmann transport, 4 runs (12 atoms, 9 bands): from 4 s (77 irreducible k-points) to 10 s (1,178 irreducible k-points) on 4 vCPUs (Intel Xeon), summing to 25 s.", "Together these used 32 vCPU-minutes."]}}